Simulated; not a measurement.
{"formula": "Mg30FeCrO32", "space_group": "Pmmm", "property": "relaxed structure and formation energy", "method": {"name": "r²SCAN+U (U = 2.5 eV on Fe and 1 eV on Cr)", "program": "dft", "known_error": "On oxides and halides with a U in our tests, it missed measured formation enthalpies by 0.03 eV per atom and volumes by 1% on average. Its competing phases and elements may have used any of our builds. Put on one zero, their energies agreed within 0.13 meV per atom in nine of ten, but about one magnetic run in fifty ended in another state."}, "notes": ["A learned potential took the relaxation's first steps, and DFT finished it. No distortion of lower symmetry was looked for, except any that an order of spins or orbitals brings, so the crystal may be unstable against one.", "The hull is built from a list of measured and predicted phases of these elements, in the same method. Most of those were relaxed by a learned potential and then loosely by DFT, which in a few left the potential's cell as it was.", "The energies of the metals with a U, and of O₂, F₂ and Cl₂, each have a shift that is fitted to measured formation enthalpies.", "A label such as Mg1 counts that element's sites, in the structure's order.", "The formation energy is relative to hcp Mg, Fe's fitted energy, Cr's fitted energy and O₂'s fitted energy.", "In our tests on oxides, the gap in r²SCAN with a U missed measured ones by 0.5 eV on average, and was about as often too wide as too narrow.", "r²SCAN+U can choose the wrong magnetic order, or give one to a crystal that really has none.", "With a U, an order of the d orbitals can distort a crystal far more than it really does."], "caution": "Some of these results are doubtful; see the notes after them.", "values": {"formation_energy_eV_per_atom": -2.945, "energy_above_hull_meV_per_atom": 30, "band_gap_eV": 1.56, "density_g_per_cm3": 3.73, "volume_Å3_per_atom": 9.37, "magnetic_order": "ferrimagnetic", "kind_of_order_is_decided_in_this_method": true, "net_moment_μB_per_formula_unit": 0.0, "dimensions_of_bonding": 3, "is_polar": false, "nearest_neighbours_Å": {"Mg–O": 2.0, "Cr–O": 2.07, "Fe–O": 2.08}, "neighbours": {"Mg1, Mg2, Mg3, Mg4, Mg5 and Mg6": "6 O at 2.00 to 2.13 Å [MgO₆ octahedron]", "Mg7, Mg8, Mg9, Mg10, Mg11 and Mg12": "6 O at 2.09 to 2.13 Å [MgO₆ octahedron, angles 88 to 94°]", "Fe": "6 O (2 at 2.08, 2 at 2.17 and 2 at 2.19 Å) [FeO₆ octahedron]", "Cr": "6 O (2 at 2.07, 2 at 2.15 and 2 at 2.24 Å) [CrO₆ octahedron]", "O1, O2, O5, O8, O9, O11 and O13": "6 Mg at 2.09 to 2.13 Å", "O3, O7 and O12": "1 Fe at 2.08 to 2.19 Å and 5 Mg at 2.05 to 2.12 Å", "O4 and O6": "1 Cr at 2.07 to 2.15 Å and 5 Mg at 2.07 to 2.13 Å", "O10": "5 Mg (1 at 2.00, 2 at 2.09 and 2 at 2.11 Å) and 1 Cr at 2.24 Å"}, "shortest_distances_of_other_pairs_Å": {"Mg–Mg": 2.96, "Mg–Cr": 2.98, "Mg–Fe": 2.98}, "lowest_mixture_of_other_formulas": [{"formula": "MgO", "space_group": "Fm-3m", "share_of_atoms": 0.938, "formation_energy_eV_per_atom": -3.047, "structure_is_from": "the Materials Project"}, {"formula": "FeCr2O4", "space_group": "I4_1/amd", "share_of_atoms": 0.055, "formation_energy_eV_per_atom": -2.165}, {"formula": "Fe", "share_of_atoms": 0.008}], "energy_above_that_mixture_meV_per_atom": 30}, "structure": {"cell": {"a": 8.384, "b": 8.439, "c": 8.48}, "sites": [["Mg", "1a", 0, 0, 0], ["Mg", "1b", 0.5, 0, 0], ["Mg", "1c", 0, 0, 0.5], ["Mg", "1d", 0.5, 0, 0.5], ["Mg", "1e", 0, 0.5, 0], ["Mg", "1h", 0.5, 0.5, 0.5], ["Mg", "4u", 0, 0.25, 0.2485], ["Mg", "4v", 0.5, 0.2504, 0.2498], ["Mg", "4w", 0.2501, 0, 0.25], ["Mg", "4x", 0.2492, 0.5, 0.2493], ["Mg", "4y", 0.2501, 0.2484, 0], ["Mg", "4z", 0.2501, 0.2485, 0.5], ["Fe", "1f", 0.5, 0.5, 0], ["Cr", "1g", 0, 0.5, 0.5], ["O", "2i", 0.2495, 0, 0], ["O", "2j", 0.2505, 0, 0.5], ["O", "2k", 0.2523, 0.5, 0], ["O", "2l", 0.2466, 0.5, 0.5], ["O", "2m", 0, 0.2482, 0], ["O", "2n", 0, 0.2448, 0.5], ["O", "2o", 0.5, 0.243, 0], ["O", "2p", 0.5, 0.2501, 0.5], ["O", "2q", 0, 0, 0.2497], ["O", "2r", 0, 0.5, 0.2364], ["O", "2s", 0.5, 0, 0.2511], ["O", "2t", 0.5, 0.5, 0.258], ["O", "8A", 0.25, 0.2505, 0.2501]], "relaxed_in": "r²SCAN+U (U = 2.5 eV on Fe and 1 eV on Cr)", "before_relaxation": {"source": "a calculated one from the Materials Project", "space_group": "P4/mmm", "cell": {"a": 8.577, "c": 8.499}, "sites": [["Mg", "1a", 0, 0, 0], ["Mg", "1c", 0.5, 0.5, 0], ["Mg", "2e", 0, 0.5, 0.5], ["Mg", "2f", 0, 0.5, 0], ["Mg", "4j", 0.2498, 0.2498, 0], ["Mg", "4k", 0.249, 0.249, 0.5], ["Mg", "8s", 0.2509, 0, 0.2503], ["Mg", "8t", 0.2483, 0.5, 0.2506], ["Fe", "1b", 0, 0, 0.5], ["Cr", "1d", 0.5, 0.5, 0.5], ["O", "2g", 0, 0, 0.249], ["O", "2h", 0.5, 0.5, 0.2514], ["O", "4i", 0, 0.5, 0.2477], ["O", "4l", 0.2495, 0, 0], ["O", "4m", 0.2547, 0, 0.5], ["O", "4n", 0.2508, 0.5, 0], ["O", "4o", 0.2413, 0.5, 0.5], ["O", "8r", 0.2499, 0.2499, 0.25]]}}, "notes_on_the_results": {"notes": ["The crystal's relaxation began in space group P4/mmm with 64 atoms in the primitive cell, and didn't keep that symmetry.", "Through its 6 O, each Mg shares edges with 10 to 12 Mg, 0 to 1 Fe and 0 to 1 Cr, and corners with 2 to 6 Mg (Mg–O–Mg 174 to 180°), 0 to 2 Fe and 0 to 2 Cr. Through its 6 O, Fe shares edges with 12 Mg, and corners with 6 Mg. Through its 6 O, Cr shares edges with 12 Mg, and corners with 6 Mg.", "Another structure of this formula, one from the Materials Project in space group P4/mmm, lies 1 meV per atom above the crystal, which counts as a tie, and has nearly the same volume.", "The lowest calculated mixture of competing phases rests on the fitted energy of Fe, with which that metal's compounds are usually off by 0.1 eV for each of its atoms, and seldom by over 0.3. Alloys and other metal-rich compounds of Fe are left out in r²SCAN+U, and one of them might lower the mixture.", "Occupations of the d shells' natural orbitals, out of 1 for each spin, with U = 1 eV on Cr and 2.5 eV on Fe: Fe, majority 1.00 × 5 and minority 0.99, 0.14, 0.09, 0.04 × 2; Cr, majority 1.00 × 3, 0.98, 0.22 and minority 0.16, 0.12, 0.06 × 2, 0.05.", "The electrons with a U may settle in several states, and this is the lowest that a search found in this cell. The orbitals with a U have less symmetry than the starting structure, and the atoms were free to follow.", "Whether the band gap is direct is left open, since the calculated cell is nearly 32 copies of a smaller one, whose bands it folds together."]}, "run_times": {"relaxation_and_ground_state": ["The learned potential PET-OMat, first guess at the structure, which DFT may not use (64 atoms): 11 s on 4 vCPUs (AMD EPYC).", "r²SCAN+U single point (64 atoms, 3×3×3 k-mesh, spin-polarised): 60 s on 16 vCPUs (AMD EPYC).", "r²SCAN+U search for the lowest filling of the orbitals, 2 runs (64 atoms, 4 k-points, spin-polarised, light settings): 1.9 to 11 min each on 16 vCPUs (AMD EPYC).", "r²SCAN+U search for the lowest filling of the orbitals (64 atoms, 4 k-points, spin-polarised, light settings): 2.5 min on 4 vCPUs (AMD EPYC).", "r²SCAN+U single point, 15 runs (spin-polarised): from 16 s (64 atoms, 3×3×3 k-mesh, light settings) to 79 s (128 atoms, 8 k-points, light settings) on 16 vCPUs, summing to 9.0 min.", "r²SCAN+U relaxation, 6 runs (spin-polarised): from 49 s (64 atoms, 3×3×3 k-mesh, 5 steps) to 7.7 min (128 atoms, 48 k-points, 2 steps) on 16 vCPUs (AMD EPYC), summing to 18 min.", "r²SCAN+U single point with band energies, 2 runs (64 atoms, 96 k-points, spin-polarised): 78 s (bands at 32 k-points) and 89 s (bands at 43 k-points) on 16 vCPUs (AMD EPYC).", "Together these used 12 vCPU-hours."]}}